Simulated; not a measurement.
{"formula": "MnAgAu2", "space_group": "I-4m2", "property": "orbital make-up of the electronic states", "method": {"name": "r²SCAN, with Löwdin's projections of the states", "program": "our DFT code", "known_error": "In our tests on 61 crystals, our DFT code and VASP agreed within 0.05 eV on a centre and 1 point on a share nine times in ten, but another choice of orbitals often changes a share by 10 to 60% of itself, and typically moves a centre by 0.1 eV, or by 0.3 for an early metal's d and 0.7 for a metal's p."}, "notes": ["Our DFT code projects the states on free atoms' orbitals, made orthogonal by Löwdin's method, and our own script averages over energy, so counts and shares are approximate.", "A shell's centre is the mean energy of the middle 80% of its filled states, over all its element's atoms, and its marks are the means around their 10% and 90% points. Its count includes its share of the bonds, so a formally empty shell has one too.", "Energies are from the Fermi level, and states are counted down to −12 eV. A shell may have gaps between its marks, so its centre is a mean and needn't be a level. Weight in a distant band can pull a mark far out, and the centre too.", "Densities of states are of both spins, and are converged to about 5%, except beside narrow peaks and in dips. Those at the Fermi level are averaged over about 0.1 eV, so beside a steep edge they take in its tail.", "These states are calculated without spin–orbit coupling, which would split Au 5d.", "The remaining notes are on the crystal's structure and ground state.", "A non-collinear magnetic order, of which none was calculated, may be lower.", "r²SCAN can give a metal moments that are too large, or that the real one lacks, and can choose the wrong order."], "caution": "Some of these results are doubtful; see the notes after them.", "structure": {"cell": {"a": 4.04, "c": 8.292}, "sites": [["Mn", "2a", 0, 0, 0], ["Ag", "2c", 0, 0.5, 0.25], ["Au", "2b", 0, 0, 0.5], ["Au", "2d", 0, 0.5, 0.75]], "relaxed_in": "r²SCAN", "starting_structure": "a calculated one from the Alexandria database"}, "values": {"filled_shells": {"Mn 3d": {"electrons_per_atom": 5.4, "centre_eV": -3.64, "lower_mark_eV": -5.6, "upper_mark_eV": -2.2}, "Ag 4d": {"electrons_per_atom": 9.8, "centre_eV": -5.0, "lower_mark_eV": -6.5, "upper_mark_eV": -3.2}, "Au 5d": {"electrons_per_atom": 9.7, "centre_eV": -4.75, "lower_mark_eV": -6.5, "upper_mark_eV": -2.9}}, "states_at_the_fermi_level_per_eV_per_atom": 0.31, "mean_states_per_eV_per_atom_in_ranges_from_the_fermi_level": {"−1.5 to 0 eV": 0.3, "−0.3 to 0 eV": 0.33, "0 to 0.3 eV": 0.32, "0 to 1.5 eV": 0.42}, "shares_at_the_fermi_level_percent": {"Mn 3d": 23, "Au 5d": 10, "Ag 4d": 4, "the rest": 64}, "states_at_the_fermi_level_per_eV_per_atom_of_its_element": {"Mn 3d": 0.28, "Ag 4d": 0.048, "Au 5d": 0.06}}, "ground_state": {"method": "r²SCAN", "program": "our DFT code", "energy_above_hull_meV_per_atom": 48, "magnetic_order": "antiferromagnetic"}, "notes_on_the_results": {"notes": ["Within 1.5 eV of the Fermi level the density of states, per eV and atom and averaged over about 0.1 eV, is highest (0.80) at the upper end of that range. Within 1.5 eV of the Fermi level it is lowest (0.27) at the lower end of that range.", "The rest of the states lies in shells that aren't named, such as most elements' outer s, or in no orbital, as between the atoms. At the Fermi level it is so large that the named shells are a poor description. Most metals' empty p shells aren't projected on, so their neighbours' counts and shares take in part of that weight.", "The remaining notes are on the crystal's structure and ground state.", "In its magnetic order, a distortion strains the crystal by up to 0.3%, which is averaged out in the structure that is given."]}, "run_times": {"this_property": ["Our DFT code, r²SCAN single point with density of states (16 atoms, 300 k-points, 1,620-point k-mesh for the density of states, spin-polarised): 7.0 min on 16 vCPUs (Intel Xeon)."]}}